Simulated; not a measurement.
{"formula": "Ba3MnSb2O6", "space_group": "P-3m1", "property": "phonon spectrum", "method": {"name": "harmonic phonons by finite displacements in r²SCAN+U", "program": "The DFT code for the forces and phonopy 4.13 for the interpolation, with our own scripts for the force constants and sums", "known_error": "In our tests on crystals that r²SCAN makes magnetic metals, the highest optical frequency at Γ, without any longitudinal shift, was typically 4% from the measured one and at worst 19% (12 crystals), but it gave a stable ferromagnet (hcp Co) a large imaginary mode in two programs."}, "notes": ["The force constants are from frozen waves at 6 distinct wavevectors, on a superlattice that is at least 11 Å across.", "Its magnetic state has less symmetry than its space group, as has any distortion that comes with it, which can split modes, and where it makes two kinds of one named point, the softer is listed.", "The electrons are smeared by 0.15 eV, which weakens any anomaly that comes from the Fermi surface.", "The sums over the modes are given whether or not the crystal survives to each temperature, and leave out anharmonicity, thermal expansion, the electrons' part and the spins' part.", "The k-points can move a metal's low modes far: in our tests a denser mesh raised one by half in one metal, and made a large imaginary one real in another.", "An instability that the Fermi surface causes between the calculated wavevectors could be missed, as could a weak one to a uniform strain.", "The Debye temperature is that of a Debye spectrum with the same mean frequency, and can lie far from the usual one, which rests on the sound waves.", "The dispersion's lines are in the reciprocal axes of the conventional cell, and run from Γ up to the wave that doubles the primitive cell. A point with * is interpolated, which is least sure for the lowest branches, and can make a real mode imaginary. The moments make some equivalent directions unlike. Each line is only one of those, and its indices don't say which.", "The values leave out spin–orbit coupling.", "The remaining notes are on the crystal's structure and ground state.", "A non-collinear magnetic order, of which none was calculated, may be lower.", "r²SCAN+U can choose the wrong magnetic order, or give one to a crystal that really has none."], "caution": "Some of these results are doubtful; see the notes after them.", "structure": {"cell": {"a": 5.887, "c": 7.021}, "sites": [["Ba", "1a", 0, 0, 0], ["Ba", "2d", "1/3", "2/3", 0.3586], ["Mn", "1b", 0, 0, 0.5], ["Sb", "2d", "1/3", "2/3", 0.8509], ["O", "6i", 0.1723, 0.8277, 0.6834]], "relaxed_in": "r²SCAN+U (U = 1.7 eV on Mn)", "starting_structure": "a calculated one from the Alexandria database"}, "values": {"has_imaginary_modes": false, "highest_frequency_cm-1": 612, "optical_frequencies_at_gamma_cm-1": [89, 89, 92, 93, 94, 95, 103, 116, 116, 120, 120, 121, 142, 176, 176, 177, 185, 185, 207, 208, 223, 250, 256, 286, 287, 291, 399, 440, 445, 492, 497, 538, 612], "frequencies_at_zone_boundary_cm-1": {"A": [49, 49, 60, 61, 72, 77, 99, 99, 102, 111, 112, 115, 125, 126, 129, 135, 147, 148, 149, 194, 198, 206, 206, 220, 261, 265, 267, 279, 283, 389, 450, 457, 482, 485, 544, 594], "L": [65, 76, 77, 77, 85, 87, 89, 97, 99, 101, 117, 128, 131, 138, 151, 153, 163, 183, 192, 200, 214, 219, 240, 241, 254, 263, 271, 282, 325, 368, 448, 489, 492, 496, 527, 582], "M": [68, 69, 69, 72, 75, 84, 89, 90, 93, 110, 119, 125, 133, 139, 148, 165, 169, 184, 191, 201, 205, 213, 229, 246, 247, 258, 276, 277, 335, 372, 459, 480, 485, 501, 514, 589]}, "dispersion_cm-1": {"(ζ, 0, 0)": {"ζ = 0": [0, 0, 0, 89, 89, 92, 93, 94, 95, 103, 116, 117, 120, 120, 121, 142, 176, 176, 177, 185, 185, 207, 208, 223, 250, 256, 286, 287, 291, 399, 440, 445, 492, 497, 538, 612], "ζ = 1/4*": [34, 44, 69, 83, 87, 88, 92, 94, 97, 110, 115, 123, 126, 132, 145, 151, 162, 177, 182, 196, 201, 212, 226, 232, 251, 263, 267, 285, 317, 387, 447, 464, 489, 498, 526, 604], "ζ = 1/2": [68, 69, 71, 73, 76, 87, 89, 89, 94, 110, 121, 126, 131, 140, 146, 165, 168, 186, 194, 202, 206, 214, 229, 254, 255, 260, 276, 276, 335, 371, 454, 482, 488, 506, 517, 589]}, "(ζ, ζ, 0)": {"ζ = 0": [0, 0, 0, 89, 89, 92, 93, 94, 95, 103, 116, 117, 120, 120, 121, 142, 176, 176, 177, 185, 185, 207, 208, 223, 250, 256, 286, 287, 291, 399, 440, 445, 492, 497, 538, 612], "ζ = 1/3*": [69, 71, 73, 79, 79, 82, 84, 85, 101, 103, 130, 131, 133, 148, 150, 165, 169, 170, 204, 205, 219, 228, 231, 239, 250, 251, 256, 294, 351, 352, 465, 468, 505, 510, 510, 580], "ζ = 1/2": [68, 69, 71, 73, 76, 87, 89, 89, 94, 110, 121, 126, 131, 140, 146, 165, 168, 186, 194, 202, 206, 214, 229, 254, 255, 260, 276, 276, 335, 371, 454, 482, 488, 506, 517, 589]}, "(0, 0, ζ)": {"ζ = 0": [0, 0, 0, 89, 89, 92, 93, 94, 95, 103, 116, 117, 120, 120, 121, 142, 176, 176, 177, 185, 185, 207, 208, 223, 250, 256, 286, 287, 291, 399, 440, 445, 492, 497, 538, 612], "ζ = 1/4*": [28, 28, 54, 76, 77, 84, 97, 99, 99, 108, 113, 113, 123, 124, 126, 137, 158, 159, 162, 193, 195, 207, 207, 222, 256, 260, 276, 284, 288, 394, 444, 450, 488, 492, 540, 604], "ζ = 1/2": [49, 49, 60, 61, 72, 77, 99, 99, 102, 111, 112, 115, 125, 126, 129, 135, 147, 148, 149, 194, 198, 206, 206, 220, 261, 265, 267, 279, 283, 389, 450, 457, 482, 485, 544, 594]}}, "density_of_states": {"bin_width_cm-1": 40, "percent_of_modes": [1, 10, 20, 15, 8, 11, 10, 3, 2, 3, 0, 5, 7, 2, 2, 0]}, "mean_frequency_cm-1": 223, "mean_frequency_by_element_cm-1": {"Ba": 96, "Mn": 190, "Sb": 152, "O": 317}, "debye_temperature_of_the_mean_frequency_K": 429, "widest_gap_cm-1": 41, "branch_groups": [{"branches": 30, "range_cm-1": [0, 399], "kinetic_energy_percent": {"O": 41, "Ba": 30, "Sb": 19}}, {"branches": 5, "range_cm-1": [440, 544], "kinetic_energy_percent": {"O": 95}}, {"branches": 1, "range_cm-1": [580, 612], "kinetic_energy_percent": {"O": 95}}], "zero_point_energy_meV_per_atom": 41.5, "vibrational_free_energy_meV_per_atom": {"50 K": 41, "100 K": 38, "200 K": 21, "298 K": -5, "600 K": -127, "1000 K": -347}, "vibrational_entropy_J_per_K_mol_atoms": {"50 K": 3.2, "100 K": 10.0, "200 K": 21.6, "298 K": 30.0, "600 K": 46.3, "1000 K": 58.7}, "isochoric_heat_capacity_J_per_K_mol_atoms": {"50 K": 6.5, "100 K": 13.4, "200 K": 19.7, "298 K": 22.1, "600 K": 24.1, "1000 K": 24.6}, "isochoric_specific_heat_at_298_K_J_per_g_K": 0.329, "mean_on_site_force_constant_N_per_m": {"Ba": 85, "Mn": 125, "Sb": 233, "O": 114}, "rms_displacement_along_one_axis_at_298_K_Å": {"Ba": 0.091, "Mn": 0.08, "Sb": 0.076, "O": 0.105}, "rms_displacement_along_one_axis_at_0_K_Å": {"Ba": 0.038, "Mn": 0.043, "Sb": 0.034, "O": 0.065}, "rms_displacement_by_axis_at_298_K_Å": {"Ba": {"c": 0.085, "perpendicular to c": 0.093}, "Mn": {"c": 0.081, "perpendicular to c": 0.079}, "Sb": {"c": 0.074, "perpendicular to c": 0.077}, "O": {"c": 0.102, "perpendicular to c": 0.107}}}, "ground_state": {"method": "r²SCAN+U", "program": "dft", "energy_above_hull_meV_per_atom": 106, "magnetic_order": "antiferromagnetic", "kind_of_order_is_decided_in_this_method": false}, "notes_on_the_results": {"notes": ["The zone's boundary is listed only where a wave doubles the cell. The softest mode there has 64% of its kinetic energy on Ba and 18% on Sb, and moves the atoms mostly perpendicular to c. Ba moves furthest.", "It's calculated as a metal, without LO–TO splitting, so if the real crystal has a gap, the top of each band of modes may be too low.", "The forces are those of its calculated antiferromagnetic order at 0 K.", "The remaining notes are on the crystal's structure and ground state.", "The magnetic order is undecided, since the lowest states are too close to rank with confidence.", "In its magnetic order, a distortion shifts atoms by up to 0.01 Å, which is averaged out in the structure that is given.", "The crystal comes out as a metal with its U, which suits insulators: a U favours moments, and an order of charges or orbitals that would open a gap can be missed."]}, "run_times": {"this_property": ["r²SCAN+U single point, 101 runs (spin-polarised): from 34 s (24 atoms, 144 k-points) to 3.3 min (48 atoms, 72 k-points) on 16 vCPUs, summing to 3.7 h.", "phonopy, phonon spectrum and thermal properties from given force constants (12 atoms): 2 s on 4 vCPUs (Intel Xeon).", "phonopy, phonon density of states from given force constants (12 atoms): 1 s on 4 vCPUs (Intel Xeon).", "phonopy, phonon dispersion from given force constants (12 atoms): 1 s on 4 vCPUs (Intel Xeon).", "Together these used 59 vCPU-hours."]}}